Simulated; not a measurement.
{"formula": "Y4GeO8", "space_group": "Pnma", "property": "point defect", "of": {"defect": "N on O's site", "site": ["O", "4c", 0.4016, 0.25, 0.3114]}, "method": {"name": "r²SCAN supercell at one k-point, searched from several starting structures in PBEsol, relaxed in VASP, given its energies by single points in our DFT code, corrected for its size, and set against HSE06's band edges", "program": "VASP 6.6.1 for the supercells' structures, with our DFT code for their energies, our DFT code for the band edges and the permittivity, and pydefect 0.10.1 for the correction", "known_error": "Twenty-four acceptors' levels were 0.26 eV from measured ones on average, and mostly too deep; formation energies were 0.5 eV off for Schottky and Frenkel pairs, nearly all in halides, and a like calculation of neutral oxygen vacancies was 0.8 eV off. All those tests but the oxygen vacancies' had VASP's energies for the supercells, and not our DFT code's. The cells weren't relaxed again in our DFT code, which would usually change the energies only slightly. A capture's relaxation and emission peak are more sensitive to that."}, "notes": ["The remaining notes are on the crystal's structure and ground state.", "The gap in r²SCAN is typically 20 to 30% too narrow, by our tests."], "caution": "Some of these results are doubtful; see the notes after them.", "structure": {"cell": {"a": 18.201, "b": 7.098, "c": 5.438}, "sites": [["Y", "4c", 0.0202, 0.25, 0.0251], ["Y", "4c", 0.2157, 0.25, 0.0289], ["Y", "8d", 0.0975, 0.0067, 0.531], ["Ge", "4c", 0.3205, 0.25, 0.491], ["O", "4c", 0.1215, 0.25, 0.2767], ["O", "4c", 0.1214, 0.25, 0.7764], ["O", "4c", 0.3356, 0.25, 0.8132], ["O", "4c", 0.4016, 0.25, 0.3114], ["O", "8d", 0.0095, 0.5258, 0.2575], ["O", "8d", 0.2261, 0.5557, 0.8645]], "relaxed_in": "r²SCAN", "starting_structure": "a guess, made by putting other elements into another crystal's structure, and relaxing or resizing it with learned potentials"}, "values": {"host_band_gap_eV": 5.0, "stable_charges": [3, 2, 1, 0, -1], "transition_levels": [{"charges": "+3/+2", "above_valence_band_eV": null, "below_conduction_band_eV": null}, {"charges": "+2/+1", "above_valence_band_eV": null, "below_conduction_band_eV": null}, {"charges": "+1/0", "above_valence_band_eV": 1.52, "below_conduction_band_eV": 3.48}, {"charges": "0/-1", "above_valence_band_eV": 1.56, "below_conduction_band_eV": 3.44}], "formation_energy_with_fermi_level_at_valence_band_top_eV": {"+3": null, "+2": null, "+1": null, "0": 3.31, "-1": 4.87}, "formation_energy_with_fermi_level_in_mid_gap_eV": 2.37, "growth_for_these_energies": {"favours_the_defect": "most", "chemical_potentials_from_elements_at_0_K_eV": {"N": -1.03, "O": -3.04}, "in_equilibrium_with": ["elemental Ge", "N₂ gas at 1000 K and 1 bar", "solid Y₂O₃ from the Materials Project"]}, "unpaired_electrons": {"+3": null, "+2": null, "+1": null, "0": 1, "-1": 0}, "capture_of_a_carrier": {"charge_before": 0, "captures": "electron", "zero_phonon_line_eV": 3.44, "relaxation_energy_eV": null, "mean_phonon_energy_meV": null, "huang_rhys_factor": null, "classical_barrier_to_nonradiative_capture_eV": null, "emission_peak_if_radiative_eV": null, "emission_width_at_300_K_eV": null}}, "ground_state": {"method": "r²SCAN", "program": "our DFT code", "energy_above_hull_meV_per_atom": 0, "magnetic_order": "none"}, "notes_on_the_results": {"notes": ["Charges from +3 to −1 were calculated, in a supercell of 104 atoms whose images lie 8.9 Å apart. There, at one mean-value k-point, away from Γ, VASP relaxed 21 defect structures with PBEsol, and then, with r²SCAN, the best at each charge that the defect held. A relaxation stops, often at its first step in the second functional, once it is predicted to gain under 4 meV more in the first or 8 meV in the second, and that gain is counted. One that runs out of steps may have up to 50 meV left. The size correction (after Kumagai and Oba) uses a static permittivity of 11.3 to 15.3 by axis. Of three sites it is on the one that is lowest at a charge of −1, by 0.96 and 0.98 eV in PBEsol. Its other charges were started only there, and on another site its levels may differ. Of the six sites that O has, only three were calculated.", "Aligned by the mean electrostatic potential, HSE06's valence-band top lies 0.72 eV below r²SCAN's, and its conduction-band bottom 0.29 eV above r²SCAN's, whose gap is 3.99 eV with the supercell's settings. Unless it is said below, a deep level stays put while those edges move, so its depth changes by that edge's shift.", "The formation energies and levels are from single points in our DFT code with r²SCAN, at the same k-point, on the structures that VASP relaxed: the perfect cell's and the defect's at charges of +3, +2, +1, 0 and −1. The elements' energies are our DFT code's too, as the chemical potentials are. The structures, the spins, the orbitals that decide which states count and the relaxation that follows a capture are VASP's. So are r²SCAN's own gap and band edges above, and the energy by which the perfect crystal traps a carrier, which therefore compares only roughly with the energies here.", "At a charge of −1, it has 1 Ge at 1.77 Å and 3 Y at 2.30 Å, where O had 1 Ge at 1.77 Å and 3 Y at 2.33 to 2.38 Å. At a charge of 0, with one unpaired electron and 65% of the atoms' spin on one N, it has 1 Ge at 1.82 Å and 3 Y at 2.37 to 2.43 Å, where O had 1 Ge at 1.77 Å and 3 Y at 2.33 to 2.38 Å. At a charge of +1, it has 1 O at 1.49 Å, 1 Ge at 1.87 Å and 3 Y at 2.35 to 2.51 Å, where O had 1 Ge at 1.77 Å and 3 Y at 2.33 to 2.38 Å, and lies 0.4 Å off the site, and one O atom has moved 1.0 Å towards the defect's site. At a charge of +2, with one unpaired electron and 73% of the atoms' spin on one N and one O, it has 1 O at 1.37 Å, 1 Ge at 1.92 Å and 3 Y at 2.42 to 2.56 Å, where O had 1 Ge at 1.77 Å and 3 Y at 2.33 to 2.38 Å, and lies 0.4 Å off the site, and one O atom has moved 1.2 Å towards the defect's site. At a charge of +3, it has 2 O at 1.42 to 1.49 Å, 1 Ge at 1.97 Å and 2 Y at 2.48 to 2.50 Å, where O had 1 Ge at 1.77 Å and 3 Y at 2.33 to 2.38 Å (of which 1 Y is now 2.67 Å away), and lies 0.4 Å off the site, and one O atom has moved 1.3 Å towards the defect's site.", "At a charge of 0 the defect can capture an electron from the conduction-band bottom, which frees 3.44 eV. The energy that the atoms then give to phonons is too sensitive to the small forces that were left on the initial structure, so it isn't given, and nor is what follows from it. Any error in HSE06's gap passes into these energies. The electron is taken from its band's edge, though by this method it first traps itself in this crystal, by 0.99 eV, which would lower the zero-phonon line by as much.", "N₂ and O₂ are taken as no richer than at 1000 K and 1 bar, and all else is at 0 K. With the Fermi level less than 0.13 eV below the conduction-band bottom its energy is below zero, so it would form until it had pushed the Fermi level back.", "The level (+3/+2) lies inside r²SCAN's own valence band, and would leave the gap if it moved with that edge to HSE06's. By this method, the last hole at a charge of +3 is bound hardly more deeply, if at all, than one that traps itself in the perfect crystal, which gains 0.85 eV with its self-interaction avoided. So it may belong or pass to the host, and that charge may not be stable. The charge 0 is stable by only 0.02 eV, which is within this method's error, so it may not be stable at all. Only the nearest neighbours are listed, so longer bonds may be left out. HSE06 often makes so wide a gap too narrow, by a few tenths of an eV or, in the widest, by over 2 eV, so levels may lie further from one edge or both than is given, and one just inside the true gap may be missed. The edges' error also passes into the formation energies of charged states, and of those with a shallow or localised carrier.", "With two or more holes, this defect may have a lower structure than the search found, since the atoms around it can then bond or move in more ways than were tried. So the values that this is likeliest to change aren't given, and the others are for the structures that were found."]}, "run_times": {"this_property": ["Our DFT code, r²SCAN single point (52 atoms, 16 k-points): 28 s on 4 vCPUs (Intel Xeon).", "Our DFT code, HSE06 single point with band energies (52 atoms, 12 k-points, bands at 1 k-point): 2.0 min on 32 vCPUs (AMD EPYC).", "Our DFT code, r²SCAN single point with band energies (52 atoms, 24 k-points, bands at 4 k-points): 14 s on 16 vCPUs (AMD EPYC).", "Our DFT code, r²SCAN DFPT Γ-point phonons, permittivity and Born charges with their ground state (52 atoms, 16 k-points, further k-points of its own for the field's response): 5.3 min on 16 vCPUs (Intel Xeon).", "pydefect, finite-size charge corrections, 24 runs: 2 to 8 s each on 4 vCPUs, summing to 76 s.", "Our DFT code, r²SCAN single point, 6 runs (104 atoms, 1 k-point): from 30 s (charged cell) to 1.7 min (spin-polarised) on 4 vCPUs (Intel Xeon), summing to 5.7 min.", "Its runs, timed or not, include those on the perfect crystal, and any on an element, but not those behind its hull of competing phases."]}}